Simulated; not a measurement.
{"formula": "Pt3Cu2Au", "space_group": "Fddd", "property": "electric field gradients and quadrupole couplings", "method": {"name": "r²SCAN", "program": "dft", "known_error": "These runs use's own PAW data, which differ from the ground state's."}, "notes": ["The gradients are for atoms at rest. Vzz is the tensor's principal value of largest size. A coupling is the size of eQVzz/h, for the isotope's tabulated quadrupole moment Q (Stone, IAEA, INDC(NDS)-0833, 2021). A site's number counts its element's sites in the structure's order.", "Spin–orbit coupling is left out, which can move the gradients at and beside Pt and Au. In our tests it moved some heavy elements' by next to nothing, and Bi's in Bi₂Se₃ by over half."], "caution": "Some of these results are doubtful; see the notes after them.", "values": {"sites": {"Pt1": {"Vzz_1e21_V_per_m2": 4.41, "asymmetry": 0.78}, "Pt2": {"Vzz_1e21_V_per_m2": -7.79, "asymmetry": 0.13}, "Cu": {"Vzz_1e21_V_per_m2": -1.53, "asymmetry": 0.38, "isotope": "63Cu", "quadrupole_coupling_size_MHz": 8.13, "highest_NQR_line_MHz": 4.16}, "Au": {"Vzz_1e21_V_per_m2": 7.83, "asymmetry": 0.93, "Vzz_axis": "along c (towards a neighbouring Cu)", "isotope": "197Au", "quadrupole_coupling_size_MHz": 104, "highest_NQR_line_MHz": 58.8}}}, "structure": {"origin_choice": 2, "cell": {"a": 5.513, "b": 7.701, "c": 16.46}, "sites": [["Pt", "8a", 0.125, 0.125, 0.125], ["Pt", "16g", 0.125, 0.125, 0.2878], ["Cu", "16g", 0.125, 0.125, 0.4568], ["Au", "8b", 0.125, 0.125, 0.625]], "relaxed_in": "r²SCAN", "starting_structure": "a calculated one from the Alexandria database"}, "ground_state": {"method": "r²SCAN", "program": "dft", "energy_above_hull_meV_per_atom": 37, "magnetic_order": "none"}, "notes_on_the_results": {"notes": ["By Löwdin's projections in the DFT code, Au's d orbitals hold 9.73 electrons, and dxy + dx²−y² − (dxz + dyz)/2 − dz² is −0.03, with z along the axis of Vzz. These counts move charge from anions to cations, so they compare only between sites with like neighbours, and to about 0.03 electron. A positive imbalance makes Vzz more positive, but uneven p orbitals, which aren't counted, often outweigh it.", "The gradient at Pt1 and Pt2 is what is left of large parts that cancel.", "The gradient at Au is less sure than the known error says. Those of linear gold(I) were 11 to 38% too small, and those of square-planar gold(III) up to 1.9 mm/s off, most of all where the measured one is near zero.", "At Pt1, Pt2 and Cu, a coarser mesh of k-points may change the gradient by up to a quarter, or by 0.04 × 10²¹ V/m² where it is small.", "We haven't compared a gradient at Pt1 and Pt2 with measurement, so the known error doesn't cover it.", "Where the asymmetry is near 1, Vzz's sign and axis say little."]}, "run_times": {"this_property": ["r²SCAN single point with electric field gradients (12 atoms, 1,080 k-points): 2.2 min on 4 vCPUs (Intel Xeon).", "r²SCAN single point with electric field gradients on a coarser k-mesh as a check (12 atoms, 495 k-points): 32 s on 4 vCPUs (Intel Xeon).", "r²SCAN single point (12 atoms, 495 k-points): 44 s on 4 vCPUs (AMD EPYC).", "Together these used 14 vCPU-minutes."]}}